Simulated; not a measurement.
{"formula": "ErNiNpO6", "space_group": "P-31c", "property": "band gap", "method": {"name": "HSE06, without phonons or spin–orbit coupling, but for the values that name the coupling", "program": "our DFT code", "known_error": "In our tests on 44 magnetic insulators of 3d metals, HSE06 missed the measured gap, mostly an edge of absorption, by 0.7 eV on average, and was usually too wide."}, "notes": ["Real 4f levels can lie within the gap, and absorb light below it.", "Excitations within a partly filled d shell can absorb light far below this gap.", "That is with the moments along c, and is only an estimate, since a magnet's band edges may be other states in the two methods.", "The remaining notes are on the crystal's structure and ground state.", "Er is calculated as trivalent, with its 4f electrons held in the core, so their moment and levels are left out. Its PAW file is pslibrary's, regenerated with an added f projector that was set by agreement with VASP.", "The ground state's values with spin–orbit coupling are our DFT code's without it, plus the changes that VASP finds in r²SCAN+U, since our DFT code can't add it with our PAW files that hold 4f electrons in the core.", "r²SCAN+U can choose the wrong magnetic order, or give one to a crystal that really has none."], "caution": "The crystal's structure or ground state is in some doubt; see the notes after the results.", "values": {"band_gap_eV": 2.52, "gap_type": "indirect, but nearly direct", "valence_top_at": "M", "conduction_bottom_at": "A", "least_direct_gap_eV": 2.54, "least_direct_gap_at": "M", "band_gap_with_spin_orbit_eV": 2.29, "sizes_of_the_largest_moments_within_atomic_spheres_μB": {"Ni": 1.69}}, "structure": {"cell": {"a": 5.228, "c": 9.783}, "sites": [["Er", "2b", 0, 0, 0], ["Ni", "2c", "1/3", "2/3", 0.25], ["Np", "2d", "2/3", "1/3", 0.25], ["O", "12i", 0.0071, 0.3509, 0.6361]], "relaxed_in": "r²SCAN+U (U = 2.4 eV on Ni)", "starting_structure": "a calculated one from the Alexandria database"}, "ground_state": {"method": "r²SCAN+U", "program": "our DFT code", "energy_above_hull_meV_per_atom": 40, "band_gap_eV": 0.9, "band_gap_with_spin_orbit_eV": 0.67, "magnetic_order_without_4f_moments": "antiferromagnetic", "kind_of_order_is_decided_in_this_method": false}, "notes_on_the_results": {"notes": ["The gap with spin–orbit coupling is HSE06's, less the 0.23 eV that the coupling takes from the gap in VASP's r²SCAN+U on this structure.", "The remaining notes are on the crystal's structure and ground state.", "The magnetic order is undecided, since the lowest states are too close to rank with confidence.", "The gap depends on the order: in r²SCAN+U and on the same k-points, another state, with a net moment of 2.0 μB per formula unit, has a gap that is 0.09 eV narrower.", "The ground state's band edges weren't searched for again with spin–orbit coupling, so its gap with that may be too wide."]}, "run_times": {"this_property": ["Our DFT code, HSE06 single point with band energies (18 atoms, 48 k-points, bands at 2 k-points, spin-polarised): 5.6 min on 16 vCPUs (Intel Xeon)."]}}